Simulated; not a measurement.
{"formula": "Co2SiO4", "space_group": "Imma", "property": "effective masses", "method": {"name": "r²SCAN+U without spin–orbit coupling or phonons, as the bare bands' conductivity masses, averaged over each edge's carriers at 300 K", "program": "The DFT code and BoltzTraP2 26.3.1"}, "notes": ["A carrier's mass is the harmonic mean over directions.", "The distance to the next band is the least at one k-point, among the states within 0.1 eV of the edge.", "The moments are held in their order, which a real crystal may have lost at 300 K. Another order, even of nearly the same energy, can halve or double a heavy mass.", "Values are capped at 50 mₑ. A heavier mass is only rough, and the interpolation's noise can make it far too light.", "These masses can depend strongly on the U, and with the same U two codes differed by a quarter in one of our tests. Real carriers in such a crystal may hop as small polarons, which are left out.", "The remaining notes are on the crystal's structure and ground state.", "The measured crystal that matches it was made under high pressure, and may be only metastable at normal pressure.", "A real form can lie above another if it is made at high pressure or temperature. DFT can also misrank two forms, as r²SCAN puts rutile above anatase, and hcp Co above bcc.", "In our tests on oxides, the gap in r²SCAN with a U missed measured ones by 0.5 eV on average, and was about as often too wide as too narrow.", "r²SCAN+U can choose the wrong magnetic order, or give one to a crystal that really has none."], "caution": "Some of these results are doubtful; see the notes after them.", "structure": {"cell": {"a": 5.762, "b": 11.542, "c": 8.33}, "sites": [["Co", "4a", 0, 0, 0], ["Co", "4e", 0, 0.25, 0.0274], ["Co", "8g", 0.25, 0.624, 0.25], ["Si", "8h", 0, 0.1214, 0.3837], ["O", "4e", 0, 0.25, 0.2854], ["O", "4e", 0, 0.25, 0.7813], ["O", "8h", 0, 0.014, 0.2562], ["O", "16j", 0.2353, 0.1229, 0.4934]], "relaxed_in": "r²SCAN+U (U = 2.3 eV on Co)", "starting_structure": "a measured one from the Crystallography Open Database"}, "values": {"electron_mass_mₑ": 14, "electron_masses_by_direction_mₑ": {"along a": 5.6, "along c": 26, "along b": "over 50"}, "electron_density_of_states_mass_mₑ": 12, "effective_density_of_conduction_states_at_300_K_per_cm3": 1e+21, "distance_to_the_next_conduction_band_of_its_spin_eV": 0.01, "hole_mass_mₑ": 23, "hole_masses_by_direction_mₑ": {"along c": 15, "along a": 20, "along b": "over 50"}, "hole_density_of_states_mass_mₑ": 14, "effective_density_of_valence_states_at_300_K_per_cm3": 1.4e+21, "distance_to_the_next_valence_band_of_its_spin_eV": 0.01}, "ground_state": {"method": "r²SCAN+U", "program": "dft", "energy_above_hull_meV_per_atom": 23, "magnetic_order": "antiferromagnetic"}, "notes_on_the_results": {"notes": ["Electrons: 5.64 mₑ along a, 25.5 along c and 8300 along b, with a harmonic mean of 13.9. Their density-of-states mass, with all bands and valleys, is 11.7 mₑ. At the edge's own wavevector, the next band of its spin lies 0.11 eV higher. Among the states within 0.1 eV of the edge, that vertical distance falls to about 0.01 eV.", "Holes: 14.6 mₑ along c, 19.7 along a and 73 along b, with a harmonic mean of 22.6. Their density-of-states mass, with all bands and valleys, is 14.3 mₑ. At the edge's own wavevector, the next band of its spin lies 0.08 eV lower. Among the states within 0.1 eV of the edge, that vertical distance falls to about 0.01 eV.", "The magnetic cell is twice as large as the crystal's primitive cell. That folds the bands, so the next band can be the same one, brought from another wavevector.", "The remaining notes are on the crystal's structure and ground state.", "The crystal lies 23 meV per atom above another structure of this formula, one from the Materials Project in space group Pnma."], "on_the_method": {"known_error": "We have no test on magnets or on bands as narrow as its electrons' and holes', whose masses depend strongly on the functional and the U, and whose real carriers often hop as small polarons."}}, "run_times": {"this_property": ["r²SCAN+U single point with band energies, 8 runs (56 atoms, 84 k-points, spin-polarised): from 79 s (bands at 1 k-point) to 6.7 min (bands at 160 k-points) on 16 vCPUs (AMD EPYC), summing to 41 min.", "BoltzTraP2, band interpolation and Boltzmann transport (56 atoms, 26 bands, 310 irreducible k-points): 6 s on 4 vCPUs (Intel Xeon).", "Together these used 11 vCPU-hours."]}}